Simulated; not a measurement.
{"formula": "CoZnSn", "space_group": "Pnma", "property": "Mössbauer parameters", "of": {"nucleus": "119Sn"}, "method": {"name": "r²SCAN", "program": "dft", "known_error": "In our tests its isomer shifts missed 27 measured ones by 0.12 mm/s on average, and its splittings were typically a quarter off, and too large for tin(II)."}, "notes": ["The parameters are for atoms at rest. Velocities are for the γ ray of 23.87 keV. The splitting has the sign of eQVzz, for the excited level's tabulated quadrupole moment Q of −132 mb (Stone, IAEA, INDC(NDS)-0833, 2021).", "The hyperfine field rests on the calculated magnetic order, leaves out its orbital and dipolar parts, and isn't given as a value. At Sb in Pd₂MnSb it was 15% too large (Phys. Rev. C 13, OSTI 7362589).", "The isomer shift is against CaSnO₃ or SnO₂, from the density at the nucleus by a straight line that is fitted to the measured shifts of 27 sites. How well it ranks similar crystals hasn't been tested.", "Spin–orbit coupling is left out, which can move the gradients at and beside Sn. In our tests it moved some heavy elements' by next to nothing, and Bi's in Bi₂Se₃ by over half.", "The gradients are those of the magnetic state, whose order, uneven filling of the orbitals or slight distortion can give a site a gradient or an asymmetry that the structure's symmetry forbids.", "The remaining notes are on the crystal's structure and ground state.", "r²SCAN puts the magnetic metals Cr, Fe and Co too low in energy beside many of their compounds, so one that has been made can seem unstable, most of all where that element is among its competing phases. r²SCAN puts grey tin, the reference for Sn, about 0.1 eV per atom too far below white tin, the metal (against the real difference in Mehl et al., arXiv:2010.07168). So a metal's formation energy can be about 0.1 eV too high for each Sn atom, as our fit to measured intermetallics also finds, with a wide scatter. That changes its energy above the hull only where elemental Sn is a competing phase."], "caution": "The crystal's structure or ground state is in some doubt; see the notes after the results.", "structure": {"cell": {"a": 8.157, "b": 4.166, "c": 5.91}, "sites": [["Co", "4c", 0.1107, 0.25, 0.002], ["Zn", "4c", 0.3659, 0.25, 0.248], ["Sn", "4c", 0.3628, 0.25, 0.7565]], "relaxed_in": "r²SCAN", "starting_structure": "a calculated one from the Alexandria database"}, "values": {"sites": {"Sn": {"isomer_shift_mm_per_s": 1.74, "quadrupole_splitting_mm_per_s": -2.05, "Vzz_1e21_V_per_m2": 23.1, "asymmetry": 0.68, "Vzz_axis": "at 81° to its shortest bond (to Co)", "contact_hyperfine_field_T": null}}}, "ground_state": {"method": "r²SCAN", "program": "dft", "energy_above_hull_meV_per_atom": 81, "magnetic_order": "antiferromagnetic"}, "notes_on_the_results": {"notes": ["At Sn the calculation gives a contact hyperfine field of size 1.9 T.", "By Löwdin's projections, Sn's valence shell holds 1.58 s and 3.25 p electrons, of which the p orbital along the axis of Vzz holds 0.96 electrons, and the two across it 1.15 each on average. These counts move charge from anions to cations, so they compare only between sites with like neighbours, and to about 0.03 electron. In our tests an imbalance of under 0.2 electron followed the gradient poorly. In a few test crystals an s electron was worth about +3.6 mm/s of shift, and a p electron −0.4.", "The remaining notes are on the crystal's structure and ground state.", "DFT often gives a metal weak moments that the real one lacks, so this one's may not be real."]}, "run_times": {"this_property": ["r²SCAN single point with electric field gradients, 2 runs (12 atoms, spin-polarised): 89 s (420 k-points) and 4.2 min (936 k-points) on 16 vCPUs (Intel Xeon).", "r²SCAN single point (12 atoms, 420 k-points, spin-polarised): 92 s on 16 vCPUs (Intel Xeon).", "Together these used 1.9 vCPU-hours."]}}